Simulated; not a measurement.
{"formula": "NaNiCo3O8", "space_group": "C2/m", "property": "band gap", "method": {"name": "HSE06, without phonons or spin–orbit coupling", "program": "dft", "known_error": "In our tests on 44 magnetic insulators of 3d metals, HSE06 missed the measured gap, mostly an edge of absorption, by 0.7 eV on average, and was usually too wide."}, "notes": ["If this gap lies between the filled and the empty d levels of Ni, HSE06 may overstate it, since in pyrite it sets such levels over 1 eV farther apart than GW does (Zhang and Jiang, 2021, Front. Chem. 9, 747972).", "HSE06's band edges were sought on its k-mesh, at points where the ground state's bands lie at or near their edges, and where its own levels pointed to a narrower gap. So a place that symmetry doesn't fix is usually taken from those bands, and is only rough.", "Excitations within a partly filled d shell can absorb light far below this gap.", "Coordinates of k are in the reciprocal axes of the conventional cell.", "The remaining notes are on the crystal's structure and ground state.", "r²SCAN+U can choose the wrong magnetic order, or give one to a crystal that really has none."], "structure": {"cell": {"a": 9.675, "b": 5.59, "c": 6.435, "beta": 119.07}, "sites": [["Na", "2a", 0, 0, 0], ["Ni", "2c", 0, 0, 0.5], ["Co", "2d", 0, 0.5, 0.5], ["Co", "4f", 0.25, 0.25, 0.5], ["O", "4i", 0.2202, 0, 0.6689], ["O", "4i", 0.2758, 0, 0.3306], ["O", "8j", 0.0293, 0.2454, 0.3296]], "relaxed_in": "r²SCAN+U (U = 2.4 eV on Ni and 2.3 eV on Co)", "starting_structure": "a calculated one, made by putting other elements into a structure from the Materials Project or the Crystallography Open Database and relaxing it with the learned potential PET-OMat"}, "values": {"band_gap_eV": 2.62, "gap_type": "indirect", "valence_top_at": "near k = (1.06, 0.16, −0.12)", "conduction_bottom_at": "Γ", "least_direct_gap_eV": 2.67, "least_direct_gap_at": "zone-boundary point k = (1, 0, 0)", "sizes_of_the_largest_moments_within_atomic_spheres_μB": {"Co": 1.03}}, "ground_state": {"method": "r²SCAN+U", "program": "dft", "energy_above_hull_meV_per_atom": 51, "band_gap_eV": 1.64, "magnetic_order": "antiferromagnetic"}, "run_times": {"this_property": ["HSE06 single point with band energies (13 atoms, 48 k-points, bands at 5 k-points, spin-polarised): 88 s on 16 vCPUs (Intel Xeon)."]}}